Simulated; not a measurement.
{"formula": "Ru5Pt", "space_group": "Amm2", "property": "plasma frequency and Fermi velocity", "method": {"name": "r²SCAN", "program": "The DFT code and BoltzTraP2 26.3.1", "known_error": "In our tests on 28 metals, its plasma frequencies missed the measured ones by 13% in the median and were mostly too high, most of all in the magnets Fe and FeSn, at 1.7 and 2.6 times the measured."}, "notes": ["BoltzTraP2 interpolated the bands from 2814 irreducible k-points. The sums over the Fermi surface are at 300 K, without spin–orbit coupling. The plasma frequency is Drude's, unscreened. All electrons are taken to have one mean free path λ, which isn't calculated. Correlations that make electrons heavier are left out."], "structure": {"cell": {"a": 4.304, "b": 2.714, "c": 14.152}, "sites": [["Ru", "2a", 0, 0, 0], ["Ru", "2a", 0, 0, 0.3286], ["Ru", "2a", 0, 0, 0.6647], ["Ru", "2b", 0.5, 0, 0.1122], ["Ru", "2b", 0.5, 0, 0.7707], ["Pt", "2b", 0.5, 0, 0.4414]], "relaxed_in": "r²SCAN", "starting_structure": "a calculated one from the Alexandria database"}, "values": {"plasma_frequency_eV": 6.07, "rms_fermi_velocity_1e5_m_per_s": 5.16, "resistivity_times_mean_free_path_1e-16_ohm_m2": 7.41, "lowest_plasma_frequency_eV": 4.8, "highest_plasma_frequency_eV": 7.19, "resistivity_times_mean_free_path_along_best_axis_1e-16_ohm_m2": 5.5, "resistivity_times_mean_free_path_along_worst_axis_1e-16_ohm_m2": 12.5}, "ground_state": {"method": "r²SCAN", "program": "dft", "energy_above_hull_meV_per_atom": 20, "magnetic_order": "none"}, "notes_on_the_results": {"notes": ["The plasma frequency is 7.19 eV along b, 6.00 along a and 4.80 along c, with a root mean square of 6.07. On their own k-mesh, these sums have 0.73 states per eV and atom at the Fermi level.", "The resistivity times λ is 5.50 × 10⁻¹⁶ Ω m² along b, 6.98 along a and 12.5 along c, with a harmonic mean of 7.41."]}, "run_times": {"this_property": ["r²SCAN single point with band energies, 4 runs (6 atoms, 560 k-points): from 22 s (bands at 170 k-points) to 82 s (bands at 320 k-points) on 4 vCPUs, summing to 2.9 min.", "r²SCAN single point with band energies, 4 runs (6 atoms, 560 k-points): from 7 s (bands at 399 k-points) to 22 s (bands at 1,407 k-points) on 16 vCPUs (AMD EPYC), summing to 68 s.", "BoltzTraP2, band interpolation and Boltzmann transport, 4 runs (6 atoms, 10 bands): from 12 s (170 irreducible k-points) to 61 s (2,814 irreducible k-points) on 4 vCPUs (AMD EPYC), summing to 1.7 min.", "Together these used 37 vCPU-minutes."]}}